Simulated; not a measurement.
{"formula": "SrCuTeF", "space_group": "P4/nmm", "property": "point defect", "of": {"defect": "Sr vacancy"}, "method": {"name": "HSE06 supercell at one k-point, with the atoms held where r²SCAN left them after a search in PBEsol, and corrected for its size", "program": "VASP 6.6.1, with our DFT code for the band gap and the permittivities, and pydefect 0.10.1 for the correction", "known_error": "This sort of defect wasn't checked systematically, but donors' levels deeper than 0.1 eV were 0.3 eV from measured ones on average, and anion vacancies' 0.5 eV."}, "notes": ["Charges from +2 to −2 were calculated, in a supercell of 48 atoms whose images lie 9.5 Å apart. There, at one mean-value k-point, away from Γ, VASP relaxed 13 defect structures with PBEsol, and then, with r²SCAN, the best at each charge that the defect held. A relaxation stops, often at its first step in the second functional, once it is predicted to gain under 4 meV more in the first or 8 meV in the second, and that gain is counted. One that runs out of steps may have up to 50 meV left. The size correction (after Kumagai and Oba) uses a static permittivity of 12.1 to 13.1 by axis.", "At a charge of 0 or above, the vacancy's holes can bond the anions around it in many ways. So further starting structures brought those anions together, or moved one towards the empty site. The most promising new structures, if any, were also relaxed in r²SCAN, and count where it finds them clearly lower. A still lower one isn't ruled out.", "The remaining notes are on the crystal's structure and ground state.", "r²SCAN puts Cu's and Ag's filled d levels too high, so such a compound's gap is typically 0.6 to 1.1 eV too narrow, and can close.", "With spin–orbit coupling a gap in r²SCAN is usually too narrow, so it needn't be nearer the real one than the gap without."], "caution": "Some of these results are doubtful; see the notes after them.", "values": {"host_band_gap_eV": 2.54, "stable_charges": null, "transition_levels": [{"charges": "0/-1", "above_valence_band_eV": null, "below_conduction_band_eV": null}, {"charges": "-1/-2", "above_valence_band_eV": null, "below_conduction_band_eV": null}]}, "structure": {"origin_choice": 2, "cell": {"a": 4.24, "c": 9.206}, "sites": [["Sr", "2c", 0.25, 0.25, 0.3542], ["Cu", "2a", 0.75, 0.25, 0], ["Te", "2c", 0.25, 0.25, 0.8262], ["F", "2b", 0.75, 0.25, 0.5]], "relaxed_in": "r²SCAN", "starting_structure": "a calculated one from the Materials Project"}, "ground_state": {"method": "r²SCAN", "program": "our DFT code", "energy_above_hull_meV_per_atom": 11, "magnetic_order": "none"}, "notes_on_the_results": {"notes": ["VASP then ran HSE06 on two of the defect's structures and on the perfect cell, with the atoms held. Those are the states that were stable in r²SCAN or might become so, and the hybrid hasn't tested any other charge. The valence-band top is the perfect cell's highest level, moved by r²SCAN's step from its k-point to the true top, and the gap of 2.5 eV is HSE06's by our DFT code. These values leave out spin–orbit coupling, which narrows the ground state's gap by 0.15 eV.", "As the Fermi level rises through the gap, the defect's charge seems to go from 0 to −1, then −2. (0/−1) isn't settled: at a charge of 0, a further hole may well be held like the one before it, but this method can't show by how much. (−1/−2) isn't settled: at a charge of −1, no state was found that holds its hole, but with a calculated band mass of 0.93 free-electron masses that would be bound too tightly for a hydrogen-like model. It isn't known whether the defect can turn positive.", "Counting from the valence-band top, the study from r²SCAN's energies, in the same gap, has (0/−1) not settled; (−1/−2) not settled. Not all of that study's levels are settled.", "At a charge of −2, its 4 nearest F (at first 2.51 Å away) move about 0.3 Å outwards.", "In HSE06 some of the charge is in a band at a charge of −1, so that state is left out.", "These further numbers aren't settled. A state at a charge of −1 isn't counted, since some of the charge is in a band. If it is counted, then by HSE06's own states, at −1 and −2, (−1/−2) lies 0.42 eV above the valence-band top. The energy of so spread a hole depends on the cell. At its one k-point, the perfect crystal's highest filled level lies 0.09 eV below the valence-band top, and the hole gains up to 0.13 eV by exchange with itself.", "HSE06 often makes so wide a gap too narrow, by a few tenths of an eV or, in the widest, by over 2 eV, so levels may lie further from one edge or both than is given, and one just inside the true gap may be missed."]}, "run_times": {"this_property": ["Our DFT code, r²SCAN single point (8 atoms, 64 k-points): 6 s on 4 vCPUs (AMD EPYC).", "Our DFT code, HSE06 single point (8 atoms, 64 k-points): 17 s on 16 vCPUs (AMD EPYC).", "Our DFT code, r²SCAN single point with band energies (8 atoms, 128 k-points, bands at 4 k-points): 9 s on 4 vCPUs (AMD EPYC).", "Our DFT code, r²SCAN DFPT Γ-point phonons, permittivity and Born charges with their ground state (8 atoms, 100 k-points, further k-points of its own for the field's response): 28 s on 16 vCPUs (AMD EPYC).", "pydefect, finite-size charge corrections, 8 runs: 2 to 4 s each on 4 vCPUs (AMD EPYC), summing to 23 s.", "Its runs, timed or not, include those on the perfect crystal, and the semilocal search for the defect's structures."]}}